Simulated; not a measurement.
{"formula": "Ba2SrCu3F14", "space_group": "C2/c", "property": "vacancy", "of": {"defect": "F vacancy", "site": ["F", "8f", 0.2468, 0.4533, 0.4286], "charge": 0}, "method": {"name": "r²SCAN supercell, relaxed in a fixed cell", "program": "dft", "known_error": "In 25 pure metals the vacancy's energy was 0.3 eV from the measured one on average and up to 1.1 eV off, and five vacancies other than O's in compounds with a gap were 0.2 to 1.1 eV too low; no alloy or metallic compound was checked, and of magnetic compounds only two oxides, whose O vacancies were 0.3 and 0.9 eV too high."}, "notes": ["It is in an antiferromagnetic supercell of 160 atoms that repeats every 10.7 Å.", "In the compound the chemical potential of F is at most its element's, and wherever it is lower, the vacancy costs less by as much.", "Only the neutral defect was calculated, though in a crystal with a gap a charged one may cost less.", "An element's sites are numbered in the order in which the structure lists them.", "The remaining notes are on the crystal's structure and ground state.", "r²SCAN can choose the wrong magnetic order, or give one to a crystal that really has none."], "caution": "The crystal's structure or ground state is in some doubt; see the notes after the results.", "values": {"formation_energy_with_its_atom_put_in_its_element_eV": 2.26, "the_same_with_no_atom_moved_eV": 3.0, "element_as": "F₂ molecules", "change_of_net_moment_muB": 1.0}, "structure": {"cell": {"a": 13.675, "b": 5.336, "c": 14.894, "beta": 92.94}, "sites": [["Ba", "8f", 0.1956, 0.4558, 0.1152], ["Sr", "4e", 0, 0.9269, 0.25], ["Cu", "4a", 0, 0, 0], ["Cu", "8f", 0.1189, 0.4815, 0.3784], ["F", "8f", 0.0118, 0.469, 0.6612], ["F", "8f", 0.067, 0.0473, 0.1108], ["F", "8f", 0.0789, 0.2961, 0.4804], ["F", "8f", 0.1121, 0.2167, 0.9476], ["F", "8f", 0.1381, 0.1935, 0.3056], ["F", "8f", 0.164, 0.317, 0.7819], ["F", "8f", 0.2468, 0.4533, 0.4286]], "relaxed_in": "r²SCAN", "starting_structure": "a guess, made by putting other elements into another crystal's structure, and relaxing or resizing it with learned potentials"}, "ground_state": {"method": "r²SCAN", "program": "dft", "energy_above_hull_meV_per_atom": 0, "magnetic_order": "antiferromagnetic"}, "notes_on_the_results": {"notes": ["Of the sites that DFT relaxed, the cheapest is F7.", "Relaxing moves the nearest atom, Cu, by 0.06 Å inwards. The only distance that shortens by 0.4 Å or more, to under 3.6 Å, is F–F, from 4.02 to 3.35 Å.", "The crystal's gap in r²SCAN is 0.49 eV, and the vacancy leaves 1.0 electrons in it, about 0.3 eV above the valence band.", "A learned potential (PET-OMat) gave DFT its first guesses, and found no other low minimum by pushing the atoms around this vacancy. From the undistorted crystal, DFT reached the same energy. Also relaxed: another F7, at the same energy (its largest move is F's 0.61 Å and its highest filled level lies about 0.3 eV above the valence band); F4, 0.03 eV higher (its largest move is F's 0.51 Å and its highest filled level lies about 0.2 eV above the valence band); another F4, 0.03 eV higher (its largest move is F's 0.51 Å and its highest filled level lies about 0.2 eV above the valence band); F3, 0.11 eV higher; F1, 0.15 eV higher; another F1, 0.16 eV higher; another F3, 0.18 eV higher; F6, 0.27 eV higher; another F6, 0.27 eV higher; F5, 0.31 eV higher; another F5, 0.31 eV higher; F2, 0.46 eV higher; and 1 more.", "The remaining notes are on the crystal's structure and ground state.", "The crystal's relaxation moved far from the starting structure.", "Without a U, the gap in r²SCAN of a compound with moments on an open d shell can be several times too narrow."]}, "run_times": {"this_property": ["Choice of a supercell: 1 s on 16 vCPUs (Intel Xeon).", "The learned potential PET-OMat, relaxations of a supercell with a vacancy (159 atoms, 14 defect positions): 4.4 min on 16 vCPUs (Intel Xeon).", "r²SCAN relaxation in a fixed cell, 28 runs (8 k-points, spin-polarised): from 5.0 min (159 atoms, 6 steps) to 12 min (159 atoms, 7 steps) on 16 vCPUs, summing to 4.1 h.", "r²SCAN single point, 39 runs (spin-polarised): from 61 s (80 atoms, 16 k-points) to 13 min (159 atoms, 24 k-points) on 16 vCPUs (AMD EPYC), summing to 3.5 h.", "Together these used 122 vCPU-hours.", "Its runs, timed or not, include those on the perfect crystal, but not any shared ones behind its element's energy."]}}